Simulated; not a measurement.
{"formula": "PdSbSe3", "space_group": "P2_1/m", "property": "Mössbauer parameters", "of": {"nucleus": "121Sb"}, "method": {"name": "r²SCAN+rVV10", "program": "dft", "known_error": "In our tests its isomer shifts missed 16 measured ones by 0.5 mm/s on average, and its quadrupole couplings missed 83 measured ones of various elements, three of them Sb's, by 10% in the median."}, "notes": ["The parameters are for atoms at rest. Velocities are for the γ ray of 37.13 keV. The coupling is eQVzz, for the ground level's tabulated quadrupole moment Q of −543 mb (Stone, IAEA, INDC(NDS)-0833, 2021).", "The isomer shift is against InSb, from the density at the nucleus by a straight line that is fitted to the measured shifts of 16 sites. In our tests that line put InSb itself at +0.47 mm/s, and not at zero. How well it ranks similar crystals hasn't been tested.", "Spin–orbit coupling is left out, which can move the gradients at and beside Sb. In our tests it moved some heavy elements' by next to nothing, and Bi's in Bi₂Se₃ by over half."], "values": {"sites": {"Sb": {"isomer_shift_mm_per_s": -3.89, "quadrupole_coupling_mm_per_s": 4.02, "Vzz_1e21_V_per_m2": -9.18, "asymmetry": 0.04, "Vzz_axis": "at 28° to its shortest bond (to Se)"}}}, "structure": {"cell": {"a": 6.611, "b": 3.839, "c": 9.12, "beta": 90.69}, "sites": [["Pd", "2e", 0.0805, 0.25, 0.3173], ["Sb", "2e", 0.4133, 0.25, 0.6927], ["Se", "2e", 0.0754, 0.25, 0.837], ["Se", "2e", 0.3917, 0.25, 0.1526], ["Se", "2e", 0.7941, 0.25, 0.5074]], "relaxed_in": "r²SCAN+rVV10", "starting_structure": "a calculated one from the Alexandria database"}, "ground_state": {"method": "r²SCAN+rVV10", "program": "dft", "energy_above_hull_meV_per_atom": 71, "magnetic_order": "none"}, "notes_on_the_results": {"notes": ["By Löwdin's projections, Sb's valence shell holds 1.79 s and 2.62 p electrons, of which the p orbital along the axis of Vzz holds 0.92 electrons, and the two across it 0.85 each on average. These counts move charge from anions to cations, so they compare only between sites with like neighbours, and to about 0.03 electron. In our tests an imbalance of under 0.2 electron followed the gradient poorly. In a few test crystals an s electron was worth about −19 mm/s of shift, and a p electron +1."]}, "run_times": {"this_property": ["r²SCAN+rVV10 single point with electric field gradients, 2 runs (10 atoms): 21 s (770 k-points) and 31 s (1,728 k-points) on 16 vCPUs (AMD EPYC).", "r²SCAN+rVV10 single point (10 atoms, 400 k-points): 17 s on 16 vCPUs (AMD EPYC).", "Together these used 18 vCPU-minutes."]}}